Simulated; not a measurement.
{"conductor": "Mo (bcc)", "boundary": "Σ17 (530)[001] symmetric tilt boundary", "disorientation_deg": 28.1, "guest": "P", "series": ["The resistance that guests add to the Σ17 (530)[001] symmetric tilt boundary of Mo (bcc)", "The resistance that P adds to conductors' grain boundaries"], "method": "Landauer transmission at zero bias between two semi-infinite perfect crystals, from plane-wave PAW DFT in our DFT code, in r²SCAN, PBEsol and LAK (the meta-GGA of Lebeda, Aschebrock and Kümmel), all on one structure. The junction's potential comes from a slab of 93 atoms, with about 15 Å or more of each crystal, k-points that span 38 Å or more, a Gaussian smearing of 0.1 eV and no search for lower electronic states. Each crystal's potential comes from a bulk run of its own. The plane waves fade out smoothly around 450 eV in r²SCAN, 300 eV in PBEsol and 570 eV in LAK. The conductance per area, G, is averaged over the electrons' energies at 300 K, with the atoms at rest, and is summed over 1,041 inequivalent k-points in r²SCAN, which the program refined. With G₁ and G₂ the perfect crystals' ballistic conductances, the specific resistance is 1/G − (1/G₁ + 1/G₂)/2, a formula that takes the arriving electrons' directions to be randomised. 1 fΩ m² is 10⁻¹⁵ Ω m². Those sizes and methods are of the cell with 3.46 guests per nm². The clean boundary has the same cutoffs, in its own repeat.", "structure_found_by": "The clean boundary is flat, ordered and at 0 K. 2,924 trials on interatomic potentials, ranked by the learned potential PET-MAD, proposed its forms. r²SCAN relaxed the best in a periodic bicrystal, whose boundaries are about 13 Å apart, and this is the lowest that ended soundly, or the simplest that ties with it. It was then set between two perfect crystals at r²SCAN's lattice, which were held at the offset of that bicrystal's grains, and r²SCAN relaxed the 20 Å between them again, in a slab with about 7 Å or more of each. At 1.15 guests per nm², a learned potential proposed the guest's sites, r²SCAN relaxed 6 of them, and the lowest sound one was taken. Each denser cell starts from that site in a smaller repeat, with no new search, so it needn't be the lowest form at its coverage, and whether it would form wasn't calculated. Every cell was relaxed as a bicrystal with guests at one of its two boundaries, whose grains could part and slide, and then between perfect crystals as the clean one was. The guests are an ordered array, and not a random one. The dilute guest had no moment over 0.1 μB, so no cell has spin.", "tests": "On 15 ordered grain boundaries in 11 conductors, 25 Å of each crystal in the slab changed the resistance by at most 0.5%. Relaxing a region about 10 Å thicker around each of those boundaries changed its resistance by at most 2%. As a second code, SIESTA with TBtrans repeated 200 of our smaller ordered boundaries in PBEsol, on the same structures and by the same formula. Of those, 95 had a guest, and 183 were drawn at random. It gave no result on 2 more. Our DFT code's whole resistance differed from SIESTA's by a median 1.3%, and by at most 20%. In seven null tests, in which the guest was the host's own atom in a shaken supercell, the resistance came within 1.5% of the clean boundary's, and our margin for a real change is twice that. Without the refined run, what the guests add in the main method moved by a median 0.2% of the clean boundary's resistance, and by at most 3%, in 51 cells of 19 cases. A null test at copper's coherent twin was then 3.6% off, so without that run the margin is 7% at a boundary that reflects under a tenth.", "lab_check": "We found no usable measurement of what a known amount of an impurity adds to a boundary's resistance. On elemental metals' clean boundaries this method missed its lab check, as in earlier studies, since real polycrystals resisted up to several times as much.", "the_dilute_site": {"about": "In r²SCAN, PBEsol and RPBE, on r²SCAN's structures, scaled to each method's lattice, at a fixed length and at 0 K. A negative energy favours the boundary over the guest's lowest site in the bulk. In 20 tests, twice the area moved such an energy by about 0.04 eV on average (3 to 6% of the mean size), and by 0.2 eV at most. The lab check above isn't of these energies.", "sort": "an added atom", "distance_from_the_boundary's_plane_A": 0.52, "segregation_energy_eV": {"r²SCAN": -1.88, "PBEsol": -1.6, "RPBE": -1.75}}, "by_coverage": [{"guests_per_nm2": 1.15, "guests'_spacing_along_their_rows_and_between_those_A": [9.5, 9.2], "doubts": ["Some of these results are doubtful; see the notes after them."], "results": {"r²SCAN": {"specific_resistance_fOhm_m2": 0.843, "conductance_per_fOhm_m2": 0.5955, "perfect_crystal's_ballistic_conductance_per_fOhm_m2": 1.2, "percent_of_channels_reflected": 50.2, "program's_estimate_of_the_k_sum's_error_in_the_conductance_percent": 0.9}, "PBEsol": {"specific_resistance_fOhm_m2": 0.8, "conductance_per_fOhm_m2": 0.6216, "perfect_crystal's_ballistic_conductance_per_fOhm_m2": 1.24, "percent_of_channels_reflected": 49.7, "program's_estimate_of_the_k_sum's_error_in_the_conductance_percent": 0.8}, "LAK": {"specific_resistance_fOhm_m2": 0.895, "conductance_per_fOhm_m2": 0.5681, "perfect_crystal's_ballistic_conductance_per_fOhm_m2": 1.16, "percent_of_channels_reflected": 50.8, "program's_estimate_of_the_k_sum's_error_in_the_conductance_percent": 0.8}}, "clean_boundary's_specific_resistance_fOhm_m2": {"r²SCAN": 0.861, "PBEsol": 0.811, "LAK": 0.937}, "added_resistance_fOhm_m2": {"r²SCAN": -0.017, "PBEsol": -0.011, "LAK": -0.042}, "added_as_percent_of_the_clean": {"r²SCAN": -2, "PBEsol": -1, "LAK": -4}, "agreement": "The change is within our margin of 3% in some of the methods.", "in_r²SCAN": {"guest's_neighbours_within_1.25_times_its_shortest_bonds_A": {"Mo": [2.3, 2.3, 2.44, 2.44, 2.53, 2.53, 2.6, 2.6]}, "widening_over_the_clean_boundary_A": 0.14, "grains'_slide_from_the_start_A": 0.24, "largest_change_in_a_distance_under_3.5_A_from_the_start_A": 0.12, "guest's_Bader_charge_e": -1.23}, "notes_on_the_results": {"doubts": ["In r²SCAN and PBEsol and LAK this cell or the clean one lacks the second, refined self-consistent run, so their difference is less sure."]}}, {"guests_per_nm2": 3.46, "guests'_spacing_along_their_rows_and_between_those_A": [3.2, 9.2], "doubts": ["Some of these results are doubtful; see the notes after them."], "results": {"r²SCAN": {"specific_resistance_fOhm_m2": 0.946, "conductance_per_fOhm_m2": 0.5619, "perfect_crystal's_ballistic_conductance_per_fOhm_m2": 1.2, "percent_of_channels_reflected": 53.1, "program's_estimate_of_the_k_sum's_error_in_the_conductance_percent": 0.9}, "PBEsol": {"specific_resistance_fOhm_m2": 0.887, "conductance_per_fOhm_m2": 0.59, "perfect_crystal's_ballistic_conductance_per_fOhm_m2": 1.24, "percent_of_channels_reflected": 52.3, "program's_estimate_of_the_k_sum's_error_in_the_conductance_percent": 0.9}, "LAK": {"specific_resistance_fOhm_m2": 1.02, "conductance_per_fOhm_m2": 0.5307, "perfect_crystal's_ballistic_conductance_per_fOhm_m2": 1.16, "percent_of_channels_reflected": 54.1, "program's_estimate_of_the_k_sum's_error_in_the_conductance_percent": 0.9}}, "clean_boundary's_specific_resistance_fOhm_m2": {"r²SCAN": 0.861, "PBEsol": 0.811, "LAK": 0.937}, "added_resistance_fOhm_m2": {"r²SCAN": 0.085, "PBEsol": 0.076, "LAK": 0.083}, "added_as_percent_of_the_clean": {"r²SCAN": 10, "PBEsol": 9, "LAK": 9}, "agreement": "All 3 methods with a value have it raise the resistance, by 9% to 10%.", "in_r²SCAN": {"guest's_neighbours_within_1.25_times_its_shortest_bonds_A": {"Mo": [2.37, 2.38, 2.44, 2.44, 2.48, 2.48, 2.67, 2.67]}, "widening_over_the_clean_boundary_A": 0.31, "grains'_slide_from_the_start_A": 0.72, "largest_change_in_a_distance_under_3.5_A_from_the_start_A": 0.78, "guest's_Bader_charge_e": -1.12}, "notes_on_the_results": {"doubts": ["From its start at the searched site the grains slid by 0.7 Å, and neighbours' distances changed by up to 0.8 Å. So the boundary has changed its form, and the added resistance includes that.", "In r²SCAN and PBEsol and LAK this cell or the clean one lacks the second, refined self-consistent run, so their difference is less sure."]}}], "the_boundary": {"about": "In r²SCAN, for the clean boundary in the periodic bicrystal. A bond joins atoms within 3.8 Å. An atom is disturbed if its neighbours lie, as a root mean square, over a tenth of the shortest bond from their places in either grain.", "lattice_constants_A": [3.151, 3.151, 3.151], "energy_J_m2": 2.053, "excess_volume_A3_per_A2": 0.22, "repeat's_area_A2": 28.9, "the_boundary's_plane_is": "a glide plane", "disturbed_atoms_per_nm2": 34.6, "net_bonds_missing_per_nm2": 6.9, "shortest_distances_A": {"bicrystal": {"Mo–Mo": 2.45}, "bulk": {"Mo–Mo": 2.73}}}, "structure_at_3.46_guests_per_nm2": {"guest's_place_among_the_atoms_between_counted_from_0": 16, "repeat_in_the_plane_A": [[3.1508, 0.0, 0.0], [-1.5754, 9.186, 0.0]], "lower_crystal": {"fills_the_heights_below_A": 3.347, "vectors_A": [[3.1508, 0.0, 0.0], [1.5754, 9.186, 0.0], [1.5754, 2.1614, 0.5404]], "atoms_A": [["Mo", 1.983, 3.403, 6.859]]}, "atoms_between_A": [["Mo", -1.166, 8.802, 3.618], ["Mo", 1.984, 1.777, 4.158], ["Mo", 0.408, 3.944, 4.701], ["Mo", 1.98, 6.11, 5.245], ["Mo", 0.408, 8.262, 5.789], ["Mo", 0.409, 1.228, 6.316], ["Mo", 1.982, 3.4, 6.852], ["Mo", 0.408, 5.57, 7.407], ["Mo", -1.164, 7.72, 7.959], ["Mo", 1.989, 0.687, 8.488], ["Mo", 0.412, 2.838, 8.974], ["Mo", 1.955, 5.045, 9.535], ["Mo", 0.412, 7.158, 10.201], ["Mo", 0.428, 0.063, 10.625], ["Mo", 1.993, 2.342, 11.134], ["Mo", 0.29, 4.605, 11.565], ["P", 0.466, 1.615, 12.799], ["Mo", 0.468, 8.885, 12.815], ["Mo", -1.106, 6.673, 12.981], ["Mo", 0.635, 4.537, 13.95], ["Mo", 2.091, 2.313, 14.484], ["Mo", 0.511, 0.082, 14.991], ["Mo", 0.518, 7.159, 15.408], ["Mo", 2.122, 5.042, 16.009], ["Mo", 0.517, 2.844, 16.628], ["Mo", 2.095, 0.683, 17.124], ["Mo", -1.053, 7.711, 17.637], ["Mo", 0.525, 5.571, 18.177], ["Mo", 2.1, 3.407, 18.738], ["Mo", 0.524, 1.229, 19.286], ["Mo", 0.523, 8.259, 19.809], ["Mo", 2.1, 6.103, 20.351], ["Mo", 0.524, 3.939, 20.895], ["Mo", 2.098, 1.776, 21.436], ["Mo", -1.054, 8.797, 21.978], ["Mo", 0.523, 6.638, 22.513], ["Mo", 2.099, 4.48, 23.058]], "upper_crystal": {"fills_the_heights_above_A": 23.329, "vectors_A": [[-3.1508, 0.0, 0.0], [-1.5754, -9.186, 0.0], [-1.5754, -2.1614, 0.5404]], "atoms_A": [["Mo", -1.052, 6.098, 20.357]]}}, "run_times": ["r²SCAN relaxation between two leads, in our DFT code (62 atoms): 21 s on one H200.", "r²SCAN relaxation of a bicrystal and its third vector, in our DFT code (145 atoms): 17 s on one H100.", "r²SCAN relaxation of a bicrystal and its third vector, in our DFT code (144 atoms): 219 s on 32 vCPUs (Intel Xeon).", "r²SCAN relaxation between two leads, in our DFT code, 2 runs (63 to 187 atoms): 15 to 34 s each on one H100.", "r²SCAN transmission in our DFT code, 3 runs (92 to 277 atoms): 106 to 548 s each on one H100.", "PBEsol transmission in our DFT code, 2 runs (93 to 277 atoms): 122 to 374 s each on one H100.", "LAK transmission in our DFT code, 2 runs (93 to 277 atoms): 145 to 507 s each on one H100.", "PBEsol transmission in our DFT code (92 atoms): 821 s on 32 vCPUs (AMD EPYC).", "LAK transmission in our DFT code (92 atoms): 1,602 s on 32 vCPUs (AMD EPYC).", "r²SCAN relaxation of a bicrystal and its third vector, in our DFT code, 2 runs (48 to 49 atoms): 49 to 213 s each on 16 vCPUs (Intel Xeon 6975P-C)."]}